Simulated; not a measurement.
{"fragment": "Al(CH3)", "formula": "AlCH3", "covered_by": "Al*, 10 in the cell, or 9.9 a nm²", "face": "RhAl(110)", "about": "Part of a network of reactions for the thermal atomic layer deposition of RhAl on itself. The slab was cut from the crystal at rev-vdW-DF2's lattice (a = 2.990 Å), and is 6.4 Å thick, with its lowest 50% of atoms held and Al and Rh outermost. In rev-vdW-DF2 it had the lowest surface energy of 8 endings of 5 low-index faces that aren't polar, each in its smallest cell, at chemical potentials midway between those of the film's equilibria with its two neighbouring solids. In rev-vdW-DF2's tests of this slab with Cl, CO and an adatom, a finer k-mesh than the energies' moved an energy of adsorption by up to 0.04 eV (2.3%), a wider cell (where the site was the same) by 0.009 eV (0.5%), and more held layers by 0.06 eV (3.7%), where the percentages are of those energies' mean size.", "method": "Plane-wave PAW DFT in our DFT code. rev-vdW-DF2 made the structures and vibrations, from starts that learned potentials proposed, and r²SCAN+rVV10, optB88-vdW and RPBE are single points on those structures. optB88-vdW is close kin to rev-vdW-DF2, so their agreement shows little. RPBE has no dispersion, so it binds large fragments too weakly, to the slab and to each other. A star marks what is adsorbed. Energies are electronic, with no zero-point energy unless they say so. PET-MAD ran with D3 dispersion. The slab is Al32Rh32, with its lowest 32 atoms held, in a cell of 1.01 nm² by 25 Å, with a dipole correction. Its k-mesh is 2×2 shifted for structures and 3×3 for energies, which are extrapolated from a Gaussian smearing of 0.2 eV. Each energy had a search for lower electronic states. rev-vdW-DF2's also tested for a magnet, and the other methods have spin only where it found one. In a bond or a structure the slab's atoms are marked (s) and the layer's (l), and z is from the slab's highest atom under the layer alone. Atoms count as bonded within 1.22 times the sum of their covalent radii plus 0.1 Å, and hollows of different stacking aren't told apart. Wavenumbers are with the slab held still, so by the reduced mass the stretch of a bond to one of its atoms is too low, by up to about half where that atom is much the lighter. The layer is held still too, so the stretch of a heavy atom's bond to one of its light atoms can be several times too low. The layer serves as the surface. Its atoms stay near their places in the lowest arrangement found in which all touch the slab, and none of the slab's moves by over about 1.8 Å. Each energy is taken against that layer alone. Whatever the equation names is added to the whole layer. Whether such a layer would form, or last at a process's temperature, isn't tested here.", "the_layer_alone_in_rev-vdW-DF2": {"copies_by_their_bonds": {"Al to 2 Al and 2 Rh": 4, "Al to 1 Al and 1 Rh": 2, "Al to 2 Al and 1 Rh": 2, "Al to 1 Al and 2 Rh": 2}, "contacts_of_bonding_length_between_copies": {"Al–Al": 20}}, "known_errors": ["Against 9 binding energies of H, O and small molecules on Ru, Rh and Ir, derived from measurements, the mean absolute error was 0.33 eV (29% of the mean size) in rev-vdW-DF2, 0.49 (43%) in r²SCAN+rVV10, 0.33 (29%) in optB88-vdW and 0.29 (25%) in RPBE. In rev-vdW-DF2, all of them were too strong. RPBE's error is mostly that of NH₃ and two alkanes, which it binds too weakly or not at all. In rev-vdW-DF2, 7 differences between them of over 0.2 eV (0.61 on average) were 25% off, and 100% had the right sign. So rev-vdW-DF2 missed our pass mark (0.2 eV and 25%, with differences under 50% off and 85% right in sign). Trends between faces are barely tested. No measured case had a halogen, a precursor or a large ligand, or was on Mo or a compound.", "In all 26 whole reactions that were checked against tabulated enthalpies (of metal halides, carbonyls and RuO₄), all four methods put the way from the gaseous precursor to the film too far uphill, by a mean 1.6 to 1.9 eV a molecule (47% to 57% of the mean size). Their spread doesn't show this error, and how it's shared among the steps is unknown.", "That check is of clean faces. Among spectators only two values were checked, water's binding among O on Ru and CO's barrier to burning among O on Rh (with 0.44 of a layer, against the measured 0.5), and the mean absolute error was 0.18 eV (20% of the mean size) in rev-vdW-DF2, 0.33 (37%) in r²SCAN+rVV10, 0.18 (21%) in optB88-vdW and 0.27 (30%) in RPBE. These are too few for a pass.", "A lower arrangement may exist. A fragment that is no step's reactant has seldom had such a start.", "Of 161 random states and tops on covered faces, a search twice as long from another seed found one lower by over 0.1 eV for 29 (18%), by 1.12 eV at most, and only a higher one for 25. It found one for 1 of the 2 that had none.", "In 14 random cases with no spin in the narrower cells, VASP's r²SCAN+rVV10 gave the saddles' heights over their two ends within 0.008 eV of this program's on average (1.0% of their mean size), and 0.04 eV at worst."], "search": "The learned potential PET-MAD relaxed 40 starts, and then 16 changes to the lowest. Another learned potential relaxed the lowest again, with more starts. DFT relaxed 3 of the proposed structures.", "reaction": "Al(solid) + CH4(g) → Al(CH3)* + 0.5 H2(g)", "its_energy_eV": {"covered": {"rev-vdW-DF2": -0.39, "r²SCAN+rVV10": -0.5, "optB88-vdW": -0.42, "RPBE": -0.02, "range": "0.48 eV, 144% of their mean size (0.11 eV without RPBE)", "signs": "too near zero to tell"}, "clean": {"rev-vdW-DF2": -0.95, "r²SCAN+rVV10": -1.01, "optB88-vdW": -1.03, "RPBE": -0.64}}, "rise_from_the_clean_face_eV": {"rev-vdW-DF2": 0.56, "r²SCAN+rVV10": 0.51, "optB88-vdW": 0.61, "RPBE": 0.62, "range": "0.11 eV, 19% of their mean size (0.10 eV without RPBE)", "signs": "agree"}, "in_rev-vdW-DF2": {"bonded": "Al to 4 Al and 2 Rh", "bonded_on_the_clean_face": "Al to 2 Al and 2 Rh", "bonds_to_the_slab_Å": {"Al1–Rh(s)": [2.47, 2.59], "Al1–Al(l)": [2.7, 3.05], "Al1–Al(s)": [3.0, 3.01]}, "own_bonds_Å": {"Al1–C2": 1.99, "C2–H3": 1.11, "C2–H4": 1.1, "C2–H5": 1.1}, "bader_charge_e": 0.96, "bader_charges_e": {"Al1": 1.7, "C2": -0.73, "H3": -0.01, "H4": 0.0, "H5": -0.0}, "work_function_eV": {"the_layer_alone": 4.29, "with_it": 4.3}, "wavenumbers_cm-1": "72 103 118 131 200 237 597 619 641 1164 1380 1390 2900 2977 3005", "structure_Å": "Al1 0.00 0.00 2.07; C2 0.71 -0.37 3.88; H3 1.78 -0.65 3.80; H4 0.65 0.51 4.53; H5 0.18 -1.20 4.39; Al(s) -1.78 1.08 -0.11; Al(s) 1.62 -1.36 -0.06; Rh(s) 0.82 1.11 0.02; Rh(s) -0.98 -1.38 0.10; Al(l) -2.62 -0.62 2.31; Al(l) 2.01 2.28 1.90"}, "run_times": ["a search for a fragment's layers with the learned potential PET-MAD (84 atoms): 952 s on 16 vCPUs (AMD EPYC).", "anneals by molecular dynamics, and relaxations with a learned potential, and not DFT (74 atoms): 125 s on one shared H100.", "relaxations with a learned potential, and not DFT, 2 runs (74 to 79 atoms): 1 to 21 s each on one shared H100.", "rev-vdW-DF2 relaxation of a slab in our DFT code, 8 runs (74 to 79 atoms): 41 to 150 s each on 16 vCPUs (AMD EPYC, Intel Xeon).", "rev-vdW-DF2 single point on a slab in our DFT code, with a search for lower electronic states, 4 runs (74 to 79 atoms): 18 to 678 s each on 16 vCPUs (AMD EPYC, Intel Xeon).", "a search for a fragment's poses with the learned potential PET-MAD (79 atoms): 195 s on 16 vCPUs (AMD EPYC).", "r²SCAN+rVV10 single point on a slab in our DFT code, with a search for lower electronic states, 2 runs (74 to 79 atoms): 104 to 327 s each on 16 vCPUs (AMD EPYC, Intel Xeon).", "optB88-vdW single point on a slab in our DFT code, with a search for lower electronic states, 2 runs (74 to 79 atoms): 40 to 41 s each on 16 vCPUs (AMD EPYC).", "RPBE single point on a slab in our DFT code, with a search for lower electronic states, 2 runs (74 to 79 atoms): 25 to 32 s each on 16 vCPUs (AMD EPYC, Intel Xeon).", "rev-vdW-DF2 force constants of an adsorbate by finite differences in our DFT code (79 atoms): 899 s on 16 vCPUs (Intel Xeon)."]}